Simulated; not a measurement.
{"formula": "Sn2Te5", "space_group": "C2/m", "property": "Seebeck coefficient against doping and temperature", "of": {"carriers": "holes"}, "method": {"name": "Boltzmann equation at a constant relaxation time, on r²SCAN's bands with spin–orbit coupling and without rVV10", "program": "The DFT code and BoltzTraP2 26.3.1", "known_error": "In our tests on six undoped semimetals at 300 K, it had the wrong sign in four, and missed the measured coefficients by 9 to 177 μV/K. In later tests with the DFT code on ScAs and WSi₂, whose bands overlap by over 1 eV, it had the right signs, and missed their small coefficients by up to 7 μV/K. In our tests on 18 doped crystals with gaps under 1 eV in r²SCAN, it missed 76 measured coefficients by 24 μV/K in the median, and nine in ten by under 100."}, "notes": ["BoltzTraP2 interpolated the bands from 420 k-points that symmetry leaves distinct, and misses further points near the edges by about 4 meV.", "The undoped values hang on the gap, and the coefficient above all on the assumption that electrons and holes have the same relaxation time.", "Each mass is that of one parabolic band with as many holes and the same conductivity or Seebeck coefficient. Those are of the holes alone, and count the undoped crystal's own among them.", "The values without an axis are for grains of all orientations side by side. In so low a symmetry the axes are the conductivity's principal ones, which are found anew at each doping and temperature.", "While one sign of carrier conducts, the coefficient depends on how the relaxation time changes with energy, and not on its length. The second set of values has scattering in proportion to the density of states, which in doped crystals missed measurements by more, nearly always falling short, and sometimes had the wrong sign.", "Doping only moves the Fermi level in the static crystal's bands, which is crude at 10²¹ per cm³. Phonon drag and polarons are left out, and whether the crystal can be so doped or so heated isn't calculated."], "caution": "Some of these results are doubtful; see the notes after them.", "values": {"net_doping_per_cm3": [1e+18, 1e+19, 1e+20, 1e+21], "seebeck_coefficient_microvolt_per_K": {"300 K": [272, 122, 33, null], "600 K": [109, 181, 81, null], "900 K": [65, 133, 134, 94]}, "seebeck_coefficient_with_scattering_by_density_of_states_microvolt_per_K": {"300 K": [220, 82, -2, null], "600 K": [95, 124, 5, null], "900 K": [86, 102, 31, -73]}, "seebeck_coefficient_by_axis_microvolt_per_K": {"best conducting": {"300 K": [278, 121, 32, null], "600 K": [153, 183, 71, null], "900 K": [100, 152, 116, 64]}, "second": {"300 K": [242, 130, 42, null], "600 K": [-50, 169, 101, null], "900 K": [-34, 52, 224, 149]}, "third": {"300 K": [236, 132, 38, null], "600 K": [-2, 168, 132, null], "900 K": [-26, 90, 156, 93]}}, "conductivity_over_relaxation_time_1e18_per_ohm_m_s": {"300 K": [0.25, 2.2, 14, null], "600 K": [0.79, 2.0, 12, null], "900 K": [2.2, 2.7, 10, 42]}, "conductivity_over_relaxation_time_by_axis_1e18_per_ohm_m_s": {"best conducting": {"300 K": [0.63, 5.4, 33, null], "600 K": [1.8, 4.9, 29, null], "900 K": [4.8, 6.1, 24, 72]}, "second": {"300 K": [0.063, 0.55, 4.3, null], "600 K": [0.3, 0.56, 4.0, null], "900 K": [0.9, 0.96, 3.9, 38]}, "third": {"300 K": [0.057, 0.5, 3.7, null], "600 K": [0.29, 0.52, 3.8, null], "900 K": [0.89, 0.95, 3.4, 17]}}, "undoped_seebeck_coefficient_microvolt_per_K": {"300 K": 80, "600 K": 64, "900 K": 54}, "undoped_seebeck_coefficient_with_scattering_by_density_of_states_microvolt_per_K": {"300 K": 46, "600 K": 68, "900 K": 83}, "undoped_seebeck_coefficient_by_axis_microvolt_per_K": {"best conducting": {"300 K": 147, "600 K": 114, "900 K": 91}, "second": {"300 K": -159, "600 K": -102, "900 K": -40}, "third": {"300 K": -42, "600 K": -37, "900 K": -42}}, "undoped_conductivity_over_relaxation_time_1e18_per_ohm_m_s": {"300 K": 0.084, "600 K": 0.74, "900 K": 2.2}, "undoped_conductivity_over_relaxation_time_by_axis_1e18_per_ohm_m_s": {"best conducting": {"300 K": 0.19, "600 K": 1.6, "900 K": 4.7}, "second": {"300 K": 0.035, "600 K": 0.31, "900 K": 0.9}, "third": {"300 K": 0.032, "600 K": 0.29, "900 K": 0.9}}, "undoped_carriers_of_each_sign_per_cm3": {"300 K": 2.1e+17, "600 K": 2.3e+18, "900 K": 9.6e+18}, "fermi_level_below_the_valence_band_top_eV": {"300 K": [-0.02, 0.06, 0.28, null], "600 K": [-0.05, 0.03, 0.25, null], "900 K": [-0.04, 0.0, 0.2, 0.48]}, "conductivity_mass_in_electron_masses": {"300 K": [0.12, 0.13, 0.21, null], "600 K": [0.14, 0.15, 0.23, null], "900 K": [0.19, 0.2, 0.28, 0.67]}, "seebeck_mass_in_electron_masses": {"300 K": [0.22, 0.21, 0.24, null], "600 K": [0.22, 0.23, 0.3, null], "900 K": [0.27, 0.28, 0.39, 1.1]}, "highest_power_factor_over_relaxation_time_1e10_W_per_m_K2_s": {"300 K": 8.5, "600 K": 22, "900 K": 37}, "doping_at_that_power_factor_per_cm3": {"300 K": 6e+20, "600 K": 9e+20, "900 K": 1e+21}, "seebeck_coefficient_at_that_power_factor_microvolt_per_K": {"300 K": 47, "600 K": 72, "900 K": 94}, "with_a_coefficient_of_at_least_100_microvolt_per_K": {"highest_power_factor_over_relaxation_time_1e10_W_per_m_K2_s": {"300 K": 3.3, "600 K": 8.0, "900 K": 36}, "doping_at_that_power_factor_per_cm3": {"300 K": 7e+18, "600 K": 3e+19, "900 K": 8e+20}, "seebeck_coefficient_at_that_power_factor_microvolt_per_K": {"300 K": 145, "600 K": 127, "900 K": 100}}, "gap_of_these_bands_eV": 0.13}, "structure": {"cell": {"a": 14.419, "b": 4.288, "c": 9.673, "beta": 124.97}, "sites": [["Sn", "4i", 0.3779, 0, 0.6386], ["Te", "2a", 0, 0, 0], ["Te", "4i", 0.1191, 0, 0.5709], ["Te", "4i", 0.3899, 0, 0.0872]], "relaxed_in": "r²SCAN+rVV10", "starting_structure": "a calculated one from the Alexandria database"}, "ground_state": {"method": "r²SCAN+rVV10", "program": "dft", "energy_above_hull_meV_per_atom": 74, "magnetic_order": "none"}, "notes_on_the_results": {"notes": ["The undoped crystal's own electrons and holes change the coefficient by 10 μV/K or more up to 10¹⁸ per cm³ at 300 K, up to 10¹⁹ at 600 K and up to 10¹⁹ at 900 K, and the second set's often at heavier doping and lower temperature too. Those values hang on the gap, and on giving electrons and holes the same relaxation time. r²SCAN usually makes a gap too narrow. HSE06 gives these bands a gap of 0.32 eV.", "The bands have a gap of 0.13 eV, against a gap of 0.18 eV without spin–orbit coupling. A narrow gap or an overlap can change much with the method, and these results with it.", "Within 0.3 eV of their top, the valence bands have maxima at the zone-boundary point k = (0, 0, 0.5) (one valley). Here k is in the reciprocal axes of the conventional cell. Valleys with a barrier of under 15 meV between them count as one.", "A null Seebeck coefficient at one doping is where the Fermi level would lie over 0.5 eV beyond the gap, which wasn't calculated.", "The highest power factor is sought among the dopings of 10¹⁷ to 10²¹ per cm³ that give the coefficient the carriers' own sign, and leave the Fermi level within 0.5 eV of the gap. At 900 K it is still rising at one of those limits. At 300, 600 and 900 K its coefficient is under 100 μV/K in size, so the carriers' own conduction of heat would leave a poor thermoelectric.", "The remaining notes are on the crystal's structure and ground state.", "In r²SCAN+rVV10, a gap as narrow as this crystal's is often half the real one, or less."]}, "run_times": {"this_property": ["r²SCAN single point, 2 runs (7 atoms): 7 s (180 k-points) and 10 s (48 k-points) on 4 vCPUs.", "r²SCAN single point with band energies, 2 runs (7 atoms, 108 k-points): 18 s (bands at 27 k-points) and 40 s (bands at 169 k-points) on 4 vCPUs (Intel Xeon Platinum 8375C).", "r²SCAN+SOC single point with band energies, 4 runs (7 atoms, 81 k-points): from 16 s (bands at 55 k-points) to 46 s (bands at 194 k-points) on 16 vCPUs (AMD EPYC), summing to 1.9 min.", "BoltzTraP2, band interpolation and Boltzmann transport (7 atoms, 7 bands, 420 irreducible k-points): 22 s on 4 vCPUs (AMD EPYC).", "BoltzTraP2, band interpolation and search for valleys (7 atoms, 7 bands, 420 irreducible k-points): 16 s on 4 vCPUs (AMD EPYC).", "Together these used 38 vCPU-minutes."]}}